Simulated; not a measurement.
{"material": "amorphous Lu₀.₆Hf₀.₄O₁.₂₄N₀.₃₁ on Ge₇Sn", "family": "amorphous insulators on silicon, germanium and other cubic channels", "design": {"channel": "Ge7Sn", "host": "Lu", "guest": "Hf", "share": 0.4, "nitrogen": 0.2}, "what": "one periodic stack of amorphous Lu₀.₆Hf₀.₄O₁.₂₄N₀.₃₁ and Ge₇Sn(001), with two interfaces", "formula": "Hf21Lu31Sn12Ge76N19O76", "method": "A stack is periodic, with two abrupt interfaces on Ge₇Sn(001), and has no native oxide, interlayer, hydrogen or fixed charge. The insulator has just enough extra anions to take the electrons of the faces' cut bonds. The channel is an unstrained, ordered cell of eight atoms, and not a random alloy. The insulator was melted and quenched between the faces by the learned potential PET-MAD, with every mass set to 25 u, under restraints that keep the channel whole, its back bonds free of anions, the anions apart and the film unpolarised. Then r²SCAN relaxed it for up to about eight steps at one k-point, with the channel's inner planes held, and lined up the two sides by the potentials at their atoms. The insulator's edges are medians over 6 cells of the glass alone, which PET-MAD quenched and r²SCAN relaxed. They are from PBE0 with 1/ε∞ of exact exchange, in one snapshot of PET-MAD's zero-point and 300 K vibrations. The channel's edges are HSE06's at r²SCAN's lattice, with the valence edge raised as spin–orbit coupling raises r²SCAN's. The code is our DFT code, but for the channel's lattice and spin–orbit shift and the glass's ε∞, which are VASP's.", "check_against_measurements": {"summary": "This method failed its check, against internal photoemission from one group on 12 channels and photoemission from seven groups on silicon. Between channels, a change in the insulator's conduction edge over the channel's valence edge was 0.68 eV off (root mean square), where 0.5 was allowed and predicting no change gives 0.70. A change of insulator was 0.69 eV off for electrons, against 0.64, and 0.87 for holes, against 0.92. Without silica, both were about twice as far off as predicting no change. Against internal photoemission, the conduction edges of insulators other than silica lay 0.5 eV too low on silicon, on average, and 0.5 eV too high on germanium. Barriers for holes were 0.7 eV too high on average, and Al₂O₃'s and HfO₂'s on silicon 0.9 to 2.3 eV too high. Nine of the alloy channels weren't compared, SiGe among them. The channel's gap, which the barrier for electrons subtracts, is unchecked, as are the density, the permittivity and the bonds.", "properties": {}}, "caveats": ["The potential feels no long-range field, and it sets where the ions near the interface end up, and so the interface's dipole. Melting eight pairs again in r²SCAN moved their mean barriers by up to 0.7 eV, and the standard errors leave that out.", "A stack has a gap if r²SCAN gives it over 0.3 eV at its one k-point. The others are averaged in, and the mean is unsound if they are the majority.", "By our own rule, a cell is partly crystallised if its cations' strongest Bragg peak is over half a perfect crystal's. Glassy ones have 0.15 to 0.4 of it, and some lie between.", "The hybrid's gaps of these glasses can miss those of real films by about 2 eV either way. Silica's is 9.9 eV against a measured 8.9 (Afanas'ev and Stesmans, 2000)."], "caution": "Some of these results are doubtful; see the notes after them.", "this_stack": {"electron_barrier_ev": 2.945, "hole_barrier_ev": 1.616, "r2scan_gap_at_one_k_point_ev": 0.154}, "mean_of_all_stacks": {"electron_barrier_ev": 2.989, "hole_barrier_ev": 1.572, "percent_with_a_gap": 50.0}, "partly_crystallised": false, "strongest_bragg_peak_of_the_cations": 0.251, "mean_atom_of_the_channel_faces": {"bonds_to_insulator_anions": 1.875, "bonds_to_insulator_cations": 0.0, "bonds_along_the_face": 0.0, "share_with_under_four_bonds": 0.188}, "largest_force_left_ev_angstrom": 0.142, "quench_ps": 13.8, "structure_from_learned_potential": {"lattice_angstrom": [[11.592, 0.0, 0.0], [0.0, 11.592, 0.0], [0.0, 0.0, 31.486]], "sites_fractional": [["Ge", 0.9899, 0.9968, 0.4568], ["Ge", 0.1875, 0.2076, 0.4674], ["Ge", 0.9911, 0.4761, 0.4717], ["Ge", 0.2631, 0.8092, 0.4693], ["Ge", 0.4734, 0.9854, 0.4607], ["Ge", 0.7473, 0.2915, 0.4615], ["Ge", 0.4697, 0.4678, 0.47], ["Ge", 0.7999, 0.7737, 0.4766], ["Ge", 0.1103, 0.363, 0.4177], ["Sn", 0.3582, 0.1376, 0.4158], ["Ge", 0.1229, 0.8782, 0.413], ["Sn", 0.361, 0.6295, 0.4256], ["Ge", 0.6111, 0.3872, 0.4135], ["Sn", 0.8577, 0.1345, 0.4141], ["Ge", 0.6259, 0.8614, 0.4235], ["Sn", 0.892, 0.63, 0.4194], ["Ge", 0.998, 0.2515, 0.3668], ["Ge", 0.2457, 0.9986, 0.3669], ["Ge", 0.0074, 0.7542, 0.3668], ["Ge", 0.2405, 0.4939, 0.373], ["Ge", 0.5012, 0.2543, 0.3682], ["Ge", 0.7355, 0.9883, 0.3704], ["Ge", 0.5007, 0.7468, 0.3729], ["Ge", 0.7481, 0.5048, 0.3703], ["Ge", 0.125, 0.125, 0.3237], ["Ge", 0.375, 0.375, 0.3237], ["Ge", 0.125, 0.625, 0.3237], ["Ge", 0.375, 0.875, 0.3237], ["Ge", 0.625, 0.125, 0.3237], ["Ge", 0.875, 0.375, 0.3237], ["Ge", 0.625, 0.625, 0.3237], ["Ge", 0.875, 0.875, 0.3237], ["Ge", 0.0041, 0.9959, 0.2792], ["Ge", 0.2459, 0.2541, 0.2792], ["Ge", 0.0041, 0.4959, 0.2792], ["Ge", 0.2459, 0.7541, 0.2792], ["Ge", 0.5041, 0.9959, 0.2792], ["Ge", 0.7459, 0.2541, 0.2792], ["Ge", 0.5041, 0.4959, 0.2792], ["Ge", 0.7459, 0.7541, 0.2792], ["Ge", 0.125, 0.375, 0.2316], ["Sn", 0.375, 0.125, 0.2316], ["Ge", 0.125, 0.875, 0.2316], ["Sn", 0.375, 0.625, 0.2316], ["Ge", 0.625, 0.375, 0.2316], ["Sn", 0.875, 0.125, 0.2316], ["Ge", 0.625, 0.875, 0.2316], ["Sn", 0.875, 0.625, 0.2316], ["Ge", 0.0041, 0.2541, 0.1841], ["Ge", 0.2459, 0.9959, 0.1841], ["Ge", 0.0041, 0.7541, 0.1841], ["Ge", 0.2459, 0.4959, 0.1841], ["Ge", 0.5041, 0.2541, 0.1841], ["Ge", 0.7459, 0.9959, 0.1841], ["Ge", 0.5041, 0.7541, 0.1841], ["Ge", 0.7459, 0.4959, 0.1841], ["Ge", 0.125, 0.125, 0.1396], ["Ge", 0.375, 0.375, 0.1396], ["Ge", 0.125, 0.625, 0.1396], ["Ge", 0.375, 0.875, 0.1396], ["Ge", 0.625, 0.125, 0.1396], ["Ge", 0.875, 0.375, 0.1396], ["Ge", 0.625, 0.625, 0.1396], ["Ge", 0.875, 0.875, 0.1396], ["Ge", 0.9992, 0.9951, 0.0919], ["Ge", 0.257, 0.2461, 0.0956], ["Ge", 0.0107, 0.4894, 0.0947], ["Ge", 0.2407, 0.7581, 0.0925], ["Ge", 0.5116, 0.9908, 0.092], ["Ge", 0.7476, 0.2506, 0.0917], ["Ge", 0.4971, 0.5, 0.0958], ["Ge", 0.7495, 0.7513, 0.0957], ["Ge", 0.1338, 0.3632, 0.0498], ["Sn", 0.3778, 0.1155, 0.0437], ["Ge", 0.1102, 0.8642, 0.0416], ["Sn", 0.3779, 0.6346, 0.0457], ["Ge", 0.6137, 0.376, 0.0498], ["Sn", 0.8584, 0.1047, 0.0393], ["Ge", 0.6445, 0.8739, 0.0448], ["Sn", 0.8796, 0.6208, 0.0489], ["Ge", 0.0341, 0.2178, 0.004], ["Ge", 0.2229, 0.0043, 0.9977], ["Ge", 0.9805, 0.7391, 0.988], ["Ge", 0.2646, 0.4781, 0.0015], ["Ge", 0.4875, 0.2718, 0.9963], ["Ge", 0.7686, 0.9484, 0.9809], ["Ge", 0.541, 0.7296, 0.9984], ["Ge", 0.7161, 0.5186, 0.0062], ["Lu", 0.0974, 0.1515, 0.6167], ["N", 0.1167, 0.3933, 0.8776], ["O", 0.488, 0.0122, 0.7253], ["Hf", 0.602, 0.6697, 0.7574], ["O", 0.7162, 0.0437, 0.6823], ["Lu", 0.084, 0.5839, 0.7681], ["O", 0.0726, 0.2575, 0.5644], ["O", 0.9254, 0.92, 0.7086], ["N", 0.8484, 0.4046, 0.4837], ["O", 0.0327, 0.9407, 0.8913], ["Hf", 0.3612, 0.4172, 0.9105], ["O", 0.5699, 0.2772, 0.6647], ["Lu", 0.8257, 0.8065, 0.7499], ["Lu", 0.216, 0.4488, 0.6552], ["Lu", 0.1966, 0.3675, 0.5378], ["O", 0.7743, 0.4269, 0.9658], ["Hf", 0.6788, 0.3662, 0.6212], ["N", 0.7891, 0.4639, 0.5751], ["O", 0.7743, 0.9976, 0.8663], ["O", 0.4846, 0.7597, 0.947], ["Lu", 0.5156, 0.395, 0.7115], ["O", 0.9507, 0.5505, 0.8789], ["O", 0.1315, 0.6616, 0.8307], ["O", 0.163, 0.5802, 0.7033], ["O", 0.8314, 0.2745, 0.6199], ["O", 0.0236, 0.4934, 0.6302], ["N", 0.6387, 0.2287, 0.8573], ["N", 0.8857, 0.8464, 0.9633], ["O", 0.2916, 0.862, 0.8357], ["O", 0.8654, 0.122, 0.5544], ["O", 0.9329, 0.7759, 0.85], ["O", 0.7269, 0.7557, 0.8903], ["O", 0.3981, 0.8182, 0.6807], ["O", 0.9576, 0.0768, 0.6487], ["Lu", 0.3739, 0.9163, 0.7702], ["Hf", 0.9667, 0.388, 0.839], ["N", 0.394, 0.3733, 0.507], ["O", 0.6494, 0.8177, 0.7198], ["N", 0.7349, 0.4472, 0.6744], ["O", 0.3553, 0.8563, 0.6008], ["O", 0.4966, 0.9828, 0.8936], ["O", 0.434, 0.3551, 0.8485], ["O", 0.2927, 0.5422, 0.7768], ["O", 0.767, 0.6399, 0.728], ["O", 0.5417, 0.2838, 0.7656], ["O", 0.0498, 0.096, 0.7385], ["Hf", 0.1046, 0.1196, 0.8064], ["N", 0.7835, 0.078, 0.7748], ["O", 0.3765, 0.3782, 0.9825], ["O", 0.2047, 0.1056, 0.8555], ["Lu", 0.4948, 0.9772, 0.57], ["Hf", 0.5045, 0.238, 0.5324], ["N", 0.9765, 0.2024, 0.8367], ["Hf", 0.1334, 0.5842, 0.8937], ["N", 0.6455, 0.6294, 0.9756], ["Lu", 0.2324, 0.0301, 0.5332], ["O", 0.715, 0.7436, 0.8031], ["Lu", 0.7273, 0.0492, 0.5209], ["Lu", 0.8019, 0.4518, 0.7478], ["N", 0.5303, 0.3358, 0.5846], ["Hf", 0.5771, 0.9369, 0.6795], ["O", 0.8334, 0.9155, 0.5984], ["Hf", 0.7308, 0.511, 0.5196], ["Lu", 0.2061, 0.1957, 0.7135], ["O", 0.0804, 0.9412, 0.7983], ["N", 0.6773, 0.5201, 0.8643], ["N", 0.0508, 0.4894, 0.5248], ["Lu", 0.7271, 0.783, 0.5809], ["Lu", 0.95, 0.5836, 0.5767], ["Hf", 0.8013, 0.1646, 0.8326], ["Lu", 0.6096, 0.8931, 0.8527], ["O", 0.5134, 0.4847, 0.9222], ["O", 0.8707, 0.9165, 0.4876], ["O", 0.3402, 0.334, 0.6889], ["O", 0.0656, 0.7197, 0.6032], ["O", 0.2339, 0.5089, 0.9466], ["Hf", 0.2884, 0.9528, 0.6543], ["O", 0.08, 0.4126, 0.7905], ["Lu", 0.3281, 0.6604, 0.7194], ["Hf", 0.2069, 0.7785, 0.5754], ["O", 0.4595, 0.0259, 0.6393], ["O", 0.3366, 0.6564, 0.574], ["O", 0.6311, 0.0975, 0.5793], ["Lu", 0.6937, 0.6251, 0.6648], ["Lu", 0.4713, 0.1619, 0.886], ["O", 0.2885, 0.9556, 0.9527], ["O", 0.1323, 0.1191, 0.9763], ["Hf", 0.8116, 0.6332, 0.8461], ["O", 0.2985, 0.5346, 0.8679], ["O", 0.2863, 0.3969, 0.5949], ["Lu", 0.9926, 0.8968, 0.6302], ["N", 0.7999, 0.6776, 0.5239], ["Hf", 0.8741, 0.8815, 0.8958], ["O", 0.3403, 0.5903, 0.6544], ["Hf", 0.1154, 0.8384, 0.8503], ["Lu", 0.596, 0.1079, 0.7645], ["Lu", 0.8908, 0.2986, 0.5494], ["O", 0.7819, 0.3315, 0.8024], ["N", 0.6856, 0.2616, 0.5129], ["N", 0.3743, 0.1336, 0.5599], ["O", 0.14, 0.8482, 0.6722], ["Lu", 0.0086, 0.6453, 0.6748], ["O", 0.2023, 0.7464, 0.8999], ["Lu", 0.1382, 0.2106, 0.9046], ["Hf", 0.5899, 0.6392, 0.9072], ["O", 0.1703, 0.8023, 0.5154], ["Hf", 0.4382, 0.709, 0.6275], ["O", 0.8925, 0.5431, 0.7994], ["O", 0.5472, 0.2453, 0.9447], ["O", 0.0245, 0.2971, 0.9565], ["O", 0.5592, 0.5382, 0.5114], ["Hf", 0.5996, 0.3707, 0.8192], ["N", 0.1042, 0.0764, 0.4835], ["O", 0.5929, 0.8161, 0.629], ["O", 0.8512, 0.3414, 0.8903], ["N", 0.1515, 0.9607, 0.5942], ["O", 0.3177, 0.2498, 0.9125], ["O", 0.227, 0.7856, 0.7555], ["O", 0.4891, 0.7319, 0.8656], ["Hf", 0.8761, 0.0933, 0.7197], ["O", 0.5253, 0.6006, 0.7034], ["O", 0.9974, 0.7355, 0.7391], ["O", 0.5652, 0.5939, 0.6092], ["O", 0.5178, 0.9942, 0.8072], ["N", 0.3601, 0.9166, 0.494], ["Lu", 0.4196, 0.2192, 0.6288], ["O", 0.0908, 0.2918, 0.6675], ["O", 0.2512, 0.9988, 0.7213], ["O", 0.0249, 0.6246, 0.952], ["Hf", 0.0996, 0.897, 0.734], ["O", 0.5455, 0.0735, 0.499], ["O", 0.2555, 0.1268, 0.6509], ["Lu", 0.3656, 0.8555, 0.9069], ["Lu", 0.2526, 0.3895, 0.8152], ["O", 0.4489, 0.7408, 0.7733], ["Lu", 0.9366, 0.444, 0.9364], ["O", 0.9549, 0.495, 0.7113], ["O", 0.6392, 0.8881, 0.5386], ["Lu", 0.3312, 0.6779, 0.8249], ["Lu", 0.7878, 0.0875, 0.6167], ["O", 0.8699, 0.2674, 0.7138], ["O", 0.8481, 0.6864, 0.6325], ["Lu", 0.6766, 0.3621, 0.9112], ["Hf", 0.9264, 0.3707, 0.6673], ["O", 0.6179, 0.4968, 0.7703], ["Lu", 0.4393, 0.4923, 0.5684], ["O", 0.2259, 0.2276, 0.7793]]}, "structure_after_r2scan": {"lattice_angstrom": [[11.592, 0.0, 0.0], [0.0, 11.592, 0.0], [0.0, 0.0, 31.486]], "sites_fractional": [["Ge", 0.998, 0.9954, 0.458], ["Ge", 0.1977, 0.2051, 0.4612], ["Ge", 0.0039, 0.4715, 0.4737], ["Ge", 0.2774, 0.8124, 0.4686], ["Ge", 0.492, 0.9858, 0.4655], ["Ge", 0.7566, 0.2971, 0.4622], ["Ge", 0.4814, 0.4709, 0.4734], ["Ge", 0.8242, 0.7571, 0.4807], ["Ge", 0.1174, 0.3672, 0.4157], ["Sn", 0.3761, 0.1301, 0.4153], ["Ge", 0.1313, 0.878, 0.4134], ["Sn", 0.3717, 0.629, 0.4261], ["Ge", 0.6174, 0.3897, 0.4139], ["Sn", 0.8577, 0.1302, 0.4167], ["Ge", 0.6324, 0.8605, 0.4222], ["Sn", 0.9008, 0.6234, 0.4182], ["Ge", 0.9976, 0.2494, 0.3683], ["Ge", 0.2477, 0.001, 0.3674], ["Ge", 0.0105, 0.7575, 0.3669], ["Ge", 0.2463, 0.4978, 0.3722], ["Ge", 0.5065, 0.2583, 0.3679], ["Ge", 0.737, 0.9887, 0.3701], ["Ge", 0.5043, 0.7493, 0.3723], ["Ge", 0.7499, 0.5053, 0.3701], ["Ge", 0.125, 0.125, 0.3237], ["Ge", 0.375, 0.375, 0.3237], ["Ge", 0.125, 0.625, 0.3237], ["Ge", 0.375, 0.875, 0.3237], ["Ge", 0.625, 0.125, 0.3237], ["Ge", 0.875, 0.375, 0.3237], ["Ge", 0.625, 0.625, 0.3237], ["Ge", 0.875, 0.875, 0.3237], ["Ge", 0.0041, 0.9959, 0.2792], ["Ge", 0.2459, 0.2541, 0.2792], ["Ge", 0.0041, 0.4959, 0.2792], ["Ge", 0.2459, 0.7541, 0.2792], ["Ge", 0.5041, 0.9959, 0.2792], ["Ge", 0.7459, 0.2541, 0.2792], ["Ge", 0.5041, 0.4959, 0.2792], ["Ge", 0.7459, 0.7541, 0.2792], ["Ge", 0.125, 0.375, 0.2316], ["Sn", 0.375, 0.125, 0.2316], ["Ge", 0.125, 0.875, 0.2316], ["Sn", 0.375, 0.625, 0.2316], ["Ge", 0.625, 0.375, 0.2316], ["Sn", 0.875, 0.125, 0.2316], ["Ge", 0.625, 0.875, 0.2316], ["Sn", 0.875, 0.625, 0.2316], ["Ge", 0.0041, 0.2541, 0.1841], ["Ge", 0.2459, 0.9959, 0.1841], ["Ge", 0.0041, 0.7541, 0.1841], ["Ge", 0.2459, 0.4959, 0.1841], ["Ge", 0.5041, 0.2541, 0.1841], ["Ge", 0.7459, 0.9959, 0.1841], ["Ge", 0.5041, 0.7541, 0.1841], ["Ge", 0.7459, 0.4959, 0.1841], ["Ge", 0.125, 0.125, 0.1396], ["Ge", 0.375, 0.375, 0.1396], ["Ge", 0.125, 0.625, 0.1396], ["Ge", 0.375, 0.875, 0.1396], ["Ge", 0.625, 0.125, 0.1396], ["Ge", 0.875, 0.375, 0.1396], ["Ge", 0.625, 0.625, 0.1396], ["Ge", 0.875, 0.875, 0.1396], ["Ge", 0.9993, 0.9938, 0.0923], ["Ge", 0.2573, 0.2459, 0.0957], ["Ge", 0.0108, 0.489, 0.0953], ["Ge", 0.2424, 0.7559, 0.093], ["Ge", 0.5125, 0.9898, 0.0932], ["Ge", 0.7468, 0.2506, 0.0921], ["Ge", 0.4991, 0.4969, 0.0964], ["Ge", 0.7503, 0.7504, 0.0959], ["Ge", 0.1325, 0.3625, 0.05], ["Sn", 0.3807, 0.115, 0.0446], ["Ge", 0.1086, 0.8612, 0.0434], ["Sn", 0.3769, 0.6284, 0.0463], ["Ge", 0.6137, 0.374, 0.0493], ["Sn", 0.8585, 0.1047, 0.0406], ["Ge", 0.6447, 0.8751, 0.0462], ["Sn", 0.8798, 0.6188, 0.0494], ["Ge", 0.0339, 0.2172, 0.0046], ["Ge", 0.2227, 0.0033, 0.002], ["Ge", 0.977, 0.7376, 0.9891], ["Ge", 0.2655, 0.4724, 0.0018], ["Ge", 0.4865, 0.2688, 0.9957], ["Ge", 0.7668, 0.9508, 0.9836], ["Ge", 0.5405, 0.727, 0.0017], ["Ge", 0.7176, 0.5169, 0.007], ["Lu", 0.1071, 0.1484, 0.6191], ["N", 0.1157, 0.4016, 0.8778], ["O", 0.4991, 0.0208, 0.7346], ["Hf", 0.6062, 0.6897, 0.7567], ["O", 0.7323, 0.059, 0.6828], ["Lu", 0.0898, 0.6012, 0.7698], ["O", 0.1002, 0.244, 0.5629], ["O", 0.9201, 0.9395, 0.7231], ["N", 0.8666, 0.3974, 0.4861], ["O", 0.025, 0.9533, 0.895], ["Hf", 0.3612, 0.4226, 0.9097], ["O", 0.5794, 0.2659, 0.6669], ["Lu", 0.8373, 0.8066, 0.7569], ["Lu", 0.23, 0.4553, 0.6563], ["Lu", 0.2173, 0.368, 0.5391], ["O", 0.7741, 0.4271, 0.9657], ["Hf", 0.6921, 0.3532, 0.6257], ["N", 0.8043, 0.459, 0.5796], ["O", 0.7688, 0.0078, 0.8691], ["O", 0.4762, 0.7527, 0.9513], ["Lu", 0.5319, 0.401, 0.7092], ["O", 0.9451, 0.5513, 0.8793], ["O", 0.1303, 0.6752, 0.8334], ["O", 0.1721, 0.5877, 0.7032], ["O", 0.8564, 0.2722, 0.6242], ["O", 0.0376, 0.4966, 0.6304], ["N", 0.6282, 0.2397, 0.854], ["N", 0.8835, 0.8485, 0.966], ["O", 0.2927, 0.8669, 0.8398], ["O", 0.8673, 0.1359, 0.5508], ["O", 0.9302, 0.7863, 0.853], ["O", 0.7234, 0.7609, 0.8936], ["O", 0.3925, 0.8255, 0.685], ["O", 0.97, 0.0566, 0.6443], ["Lu", 0.3694, 0.9268, 0.775], ["Hf", 0.966, 0.3984, 0.8371], ["N", 0.4042, 0.3779, 0.5106], ["O", 0.6633, 0.8426, 0.7271], ["N", 0.7155, 0.4501, 0.6777], ["O", 0.3655, 0.8619, 0.6053], ["O", 0.5025, 0.9761, 0.902], ["O", 0.4347, 0.3936, 0.8446], ["O", 0.2904, 0.5545, 0.7787], ["O", 0.7706, 0.6525, 0.7282], ["O", 0.5471, 0.3036, 0.7655], ["O", 0.0533, 0.1114, 0.74], ["Hf", 0.1046, 0.1242, 0.8068], ["N", 0.7759, 0.1035, 0.7804], ["O", 0.3703, 0.3678, 0.981], ["O", 0.1978, 0.0915, 0.8567], ["Lu", 0.5047, 0.9828, 0.5801], ["Hf", 0.5193, 0.2439, 0.5367], ["N", 0.9849, 0.212, 0.839], ["Hf", 0.1297, 0.5934, 0.8954], ["N", 0.6463, 0.6302, 0.978], ["Lu", 0.2448, 0.0446, 0.5345], ["O", 0.7104, 0.7532, 0.8069], ["Lu", 0.7429, 0.0215, 0.5265], ["Lu", 0.8056, 0.464, 0.7485], ["N", 0.5437, 0.3467, 0.5885], ["Hf", 0.5913, 0.9576, 0.6867], ["O", 0.8301, 0.9225, 0.5869], ["Hf", 0.732, 0.4871, 0.5245], ["Lu", 0.2154, 0.1993, 0.7167], ["O", 0.0786, 0.9449, 0.7993], ["N", 0.6773, 0.5266, 0.8666], ["N", 0.0638, 0.4824, 0.5267], ["Lu", 0.7182, 0.7741, 0.5817], ["Lu", 0.9581, 0.5862, 0.5767], ["Hf", 0.8036, 0.1838, 0.8386], ["Lu", 0.6071, 0.895, 0.856], ["O", 0.5139, 0.4843, 0.9246], ["O", 0.8875, 0.9051, 0.4898], ["O", 0.3507, 0.336, 0.6886], ["O", 0.0849, 0.7196, 0.5997], ["O", 0.2342, 0.5109, 0.9483], ["Hf", 0.2907, 0.9537, 0.6573], ["O", 0.0778, 0.4258, 0.7897], ["Lu", 0.3325, 0.6692, 0.7222], ["Hf", 0.226, 0.7824, 0.5733], ["O", 0.4646, 0.0359, 0.6467], ["O", 0.3521, 0.6634, 0.5784], ["O", 0.6431, 0.1068, 0.5805], ["Lu", 0.7094, 0.6286, 0.6652], ["Lu", 0.472, 0.1466, 0.8827], ["O", 0.2894, 0.9559, 0.9571], ["O", 0.1356, 0.1189, 0.9805], ["Hf", 0.8108, 0.6417, 0.8484], ["O", 0.2945, 0.5494, 0.8718], ["O", 0.2977, 0.407, 0.5958], ["Lu", 0.9987, 0.8892, 0.6179], ["N", 0.8118, 0.6681, 0.5272], ["Hf", 0.869, 0.8915, 0.8983], ["O", 0.3622, 0.5862, 0.6574], ["Hf", 0.1149, 0.854, 0.8546], ["Lu", 0.5885, 0.1293, 0.7772], ["Lu", 0.9214, 0.3028, 0.553], ["O", 0.7966, 0.3506, 0.8059], ["N", 0.6746, 0.3093, 0.5107], ["N", 0.3883, 0.1367, 0.5629], ["O", 0.1304, 0.8601, 0.6715], ["Lu", 0.0228, 0.6567, 0.674], ["O", 0.1922, 0.7578, 0.9047], ["Lu", 0.1347, 0.2172, 0.9011], ["Hf", 0.5889, 0.6418, 0.9095], ["O", 0.1842, 0.7906, 0.513], ["Hf", 0.4532, 0.7193, 0.6342], ["O", 0.8932, 0.5688, 0.7983], ["O", 0.546, 0.2404, 0.9448], ["O", 0.0249, 0.2917, 0.9559], ["O", 0.5665, 0.5489, 0.5136], ["Hf", 0.5956, 0.395, 0.82], ["N", 0.1163, 0.0805, 0.4813], ["O", 0.6006, 0.8415, 0.6346], ["O", 0.8454, 0.3317, 0.8908], ["N", 0.1641, 0.9618, 0.5908], ["O", 0.3216, 0.2551, 0.9029], ["O", 0.2267, 0.7927, 0.7567], ["O", 0.488, 0.7365, 0.8688], ["Hf", 0.8692, 0.108, 0.7271], ["O", 0.5394, 0.6389, 0.699], ["O", 0.0045, 0.7435, 0.7366], ["O", 0.5868, 0.627, 0.6063], ["O", 0.4982, 0.0217, 0.8201], ["N", 0.3668, 0.9249, 0.4946], ["Lu", 0.4248, 0.2248, 0.6329], ["O", 0.1029, 0.2952, 0.6699], ["O", 0.254, 0.0055, 0.7241], ["O", 0.0203, 0.6235, 0.9531], ["Hf", 0.0968, 0.9068, 0.7347], ["O", 0.5741, 0.083, 0.4976], ["O", 0.2609, 0.1279, 0.6535], ["Lu", 0.3639, 0.8537, 0.9114], ["Lu", 0.2498, 0.4002, 0.8165], ["O", 0.4513, 0.7533, 0.7758], ["Lu", 0.9358, 0.4379, 0.9351], ["O", 0.953, 0.5099, 0.7091], ["O", 0.6262, 0.8818, 0.5419], ["Lu", 0.332, 0.6855, 0.8272], ["Lu", 0.8024, 0.0885, 0.6177], ["O", 0.8778, 0.2836, 0.7169], ["O", 0.8648, 0.7013, 0.6307], ["Lu", 0.6702, 0.3621, 0.9125], ["Hf", 0.9482, 0.3741, 0.6698], ["O", 0.6187, 0.5155, 0.7694], ["Lu", 0.4541, 0.5056, 0.5719], ["O", 0.2315, 0.2343, 0.7832]]}, "definitions": "The barrier for holes is the channel's valence edge less the insulator's, and that for electrons is the insulator's conduction edge less the channel's. By our own rule, the glass's valence edge passes over one filled level for every 20 anions, which in oxides usually puts it 0.2 to 0.7 eV under the highest, and with nitrogen can put it further. Its conduction edge passes over up to as many empty levels that are spread over fewer than ten atoms.", "notes_on_the_results": {"caveats": ["The channel has next to no gap in this calculation, and any that the real one has would lower the barrier for electrons."]}, "run_times": ["r²SCAN and HSE06 on the channel's crystal in our DFT code (8 atoms): 55 s on 16 vCPUs (Intel Xeon).", "melt, quench and vibrations of the glass with PET-MAD, 6 runs (102 atoms): 1,607 to 2,399 s each on 4 vCPUs (AMD EPYC).", "r²SCAN relaxation of the glass in our DFT code, 6 runs (102 atoms): 269 to 1,054 s each on 16 vCPUs (AMD EPYC).", "levels of the glass in our DFT code, once with HSE06 and twice with dielectric-dependent PBE0, 6 runs (102 atoms): 591 to 1,248 s each on 16 vCPUs (AMD EPYC, Intel Xeon).", "melt and quench of the insulator on the channel with PET-MAD, 10 runs (235 atoms): 944 to 1,644 s each on 16 vCPUs (AMD EPYC).", "r²SCAN relaxation of the stack in our DFT code, 10 runs (235 atoms): 434 to 1,047 s each on 16 vCPUs (AMD EPYC, Intel Xeon)."]}